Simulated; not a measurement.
{"series": "Si on Te's site in different crystals", "what_changes": "the host, in order of its band gap", "about": "These values are gathered from the members' own records, and the series may have further members that aren't given here. A pair of members is compared in the methods that have both. The methods disagree on it if two put it in opposite orders, each by more than any stated margin, and it's otherwise too close to tell if one is within that margin. Signs are counted likewise. A percentage is null where the mean size is within the margin. Agreement between methods doesn't show that they're right.", "quantities": [{"quantity": "the donor level, at which it stops being positive, in eV below the conduction-band bottom", "methods_and_checks": ["Each member is one guest atom in a supercell at one k-point, corrected for the cell's size, and usually by a larger cell in r²SCAN, which in narrow gaps has four. With VASP its structures were searched for in PBEsol and relaxed in r²SCAN, with rVV10 where that is named. The hybrids HSE06 and DD-RSH-CAM, in our DFT code, start mainly from those and from each other's, and r²SCAN's levels are set against HSE06's band edges, so the three aren't independent. Spin–orbit coupling is left out. Where an element has several sites, members may be on different ones. A value that isn't settled is left out, and the members' own records have further doubts. On 104 measured levels r²SCAN was 14% of the gap off on average, which passed our mark. It missed on 3d metals on a site and in Ge. On 105 measured levels HSE06 was 13% of the gap off on average, which passed our mark. It missed on 3d metals on a site, on interstitials and in Ge. On 98 measured levels DD-RSH-CAM was 16% of the gap off on average, which passed our mark. It missed on 3d metals on a site, on interstitials, in Ge, on single acceptors, on interstitial hydrogen and on 3d metals. The tests of the method as it's run here weren't blind: the calculation, and our rules for which values count, were refined after results on those cases had been seen, though nothing was fitted to them. In earlier blind tests against measurement, all three passed our mark on hydrogen and missed it on single donors, and r²SCAN passed it on 3d metals and missed it on single acceptors. A level in the gap is never negative, so the tally of signs says nothing here."], "members": [{"member": "Sb2Te3 (R-3m)", "note": "None is counted, though there may be one, in each method."}, {"member": "Te (P3_121)", "note": "None is counted, though there may be one, in each method. It has no larger supercell."}, {"member": "BiSbTe3 (P2/m)", "note": "None is counted, though there may be one, in each method."}, {"member": "GeTe (R3m)", "note": "None is counted, though there may be one, in each method."}, {"member": "As2Te3 (C2/m)", "note": "None is counted, though there may be one, in each method."}, {"member": "Bi3SbTe6 (R-3m)", "note": "It is (+4/0) in each method.", "r²SCAN+rVV10": 0.57, "HSE06": 0.51, "DD-RSH-CAM": 0.49}, {"member": "Bi2Te3 (R-3m)", "note": "It is (+4/0) in each method.", "r²SCAN+rVV10": 0.57, "HSE06": 0.51, "DD-RSH-CAM": 0.5}, {"member": "MoTe2 (P6_3/mmc)", "note": "None was found in each method."}, {"member": "CdTe (F-43m)", "note": "It is (+2/0) in each method.", "r²SCAN+rVV10": 1.21, "HSE06": 1.09, "DD-RSH-CAM": 1.3}, {"member": "ZnTe (F-43m)", "note": "None is counted, though there may be one, in r²SCAN+rVV10.", "HSE06": 2.22, "DD-RSH-CAM": 2.58}, {"member": "Mg3CdTe4 (P-43m)", "note": "It is (+2/0) in each method.", "r²SCAN+rVV10": 1.99, "HSE06": 1.88, "DD-RSH-CAM": 2.2}, {"member": "TeO2 (P4_12_12)", "note": "None is counted, though there may be one, in each method."}], "agreement": {"margin": 0.05, "all methods": {"on_each_member's_sign": {"agree": 5, "disagree": 0}, "on_each_pair's_order": {"agree": 9, "disagree": 0, "too_close_to_tell": 1}}, "DD-RSH-CAM against HSE06": {"on_each_member's_sign": {"agree": 5, "disagree": 0}, "on_each_pair's_order": {"agree": 9, "disagree": 0, "too_close_to_tell": 1}, "mean_difference": 0.172, "mean_absolute_difference_as_percent_of_the_mean_size": 14.8, "mean_absolute_difference_in_changes_between_members_as_percent_of_their_mean_size": 22.8}, "r²SCAN+rVV10 against HSE06": {"on_each_member's_sign": {"agree": 4, "disagree": 0}, "on_each_pair's_order": {"agree": 5, "disagree": 0, "too_close_to_tell": 1}, "mean_difference": 0.0875, "mean_absolute_difference_as_percent_of_the_mean_size": 8.8, "mean_absolute_difference_in_changes_between_members_as_percent_of_their_mean_size": 4.9}}}, {"quantity": "the acceptor level, at which it turns negative, in eV above the valence-band top", "methods_and_checks": ["Each member is one guest atom in a supercell at one k-point, corrected for the cell's size, and usually by a larger cell in r²SCAN, which in narrow gaps has four. With VASP its structures were searched for in PBEsol and relaxed in r²SCAN, with rVV10 where that is named. The hybrids HSE06 and DD-RSH-CAM, in our DFT code, start mainly from those and from each other's, and r²SCAN's levels are set against HSE06's band edges, so the three aren't independent. Spin–orbit coupling is left out. Where an element has several sites, members may be on different ones. A value that isn't settled is left out, and the members' own records have further doubts. On 104 measured levels r²SCAN was 14% of the gap off on average, which passed our mark. It missed on 3d metals on a site and in Ge. On 105 measured levels HSE06 was 13% of the gap off on average, which passed our mark. It missed on 3d metals on a site, on interstitials and in Ge. On 98 measured levels DD-RSH-CAM was 16% of the gap off on average, which passed our mark. It missed on 3d metals on a site, on interstitials, in Ge, on single acceptors, on interstitial hydrogen and on 3d metals. The tests of the method as it's run here weren't blind: the calculation, and our rules for which values count, were refined after results on those cases had been seen, though nothing was fitted to them. In earlier blind tests against measurement, all three passed our mark on hydrogen and missed it on single donors, and r²SCAN passed it on 3d metals and missed it on single acceptors. A level in the gap is never negative, so the tally of signs says nothing here."], "members": [{"member": "Sb2Te3 (R-3m)", "note": "A hydrogen-like model gives it in each method.", "r²SCAN+rVV10": 0.0, "HSE06": 0.0, "DD-RSH-CAM": 0.0}, {"member": "Te (P3_121)", "note": "It is (0/−2) in r²SCAN+rVV10 and HSE06. A hydrogen-like model gives it in DD-RSH-CAM. It has no larger supercell.", "r²SCAN+rVV10": 0.09, "HSE06": 0.09, "DD-RSH-CAM": 0.0}, {"member": "BiSbTe3 (P2/m)", "note": "It is (0/−2) in each method.", "r²SCAN+rVV10": 0.17, "HSE06": 0.24, "DD-RSH-CAM": 0.1}, {"member": "GeTe (R3m)", "note": "A hydrogen-like model gives it in each method.", "r²SCAN+rVV10": 0.0, "HSE06": 0.0, "DD-RSH-CAM": 0.0}, {"member": "As2Te3 (C2/m)", "note": "It is (0/−2) in each method.", "r²SCAN+rVV10": 0.22, "HSE06": 0.3, "DD-RSH-CAM": 0.17}, {"member": "Bi3SbTe6 (R-3m)", "note": "It is (0/−2) in each method.", "r²SCAN+rVV10": 0.28, "HSE06": 0.36, "DD-RSH-CAM": 0.21}, {"member": "Bi2Te3 (R-3m)", "note": "It is (0/−2) in each method.", "r²SCAN+rVV10": 0.37, "HSE06": 0.43, "DD-RSH-CAM": 0.28}, {"member": "MoTe2 (P6_3/mmc)", "DD-RSH-CAM": 0.98}, {"member": "CdTe (F-43m)", "r²SCAN+rVV10": 0.55, "HSE06": 0.67, "DD-RSH-CAM": 0.89}, {"member": "ZnTe (F-43m)", "note": "It isn't settled in r²SCAN+rVV10.", "HSE06": 0.45, "DD-RSH-CAM": 0.7}, {"member": "Mg3CdTe4 (P-43m)", "r²SCAN+rVV10": 1.4, "HSE06": 1.38, "DD-RSH-CAM": 1.72}, {"member": "TeO2 (P4_12_12)", "note": "It is (0/−2) in each method.", "r²SCAN": 3.18, "HSE06": 3.14, "DD-RSH-CAM": 3.59}]}, {"quantity": "formation energy from the elements at 0 K, with the Fermi level in mid-gap, in eV", "methods_and_checks": ["The guest comes from its element at 0 K, and any atom that it replaces returns to its own, so no compound limits their chemical potentials. The Fermi level is in the middle of HSE06's gap, and each method has its own lowest charge there. The elements have r²SCAN's structures and magnetic orders in each method, but for weak moments and moves worth under 0.05 eV, and any change that r²SCAN found in a larger supercell is added in each. Unless it's noted otherwise, the r²SCAN and rev-vdW-DF2 values are VASP's, shifted by our DFT code's difference from it on single points in r²SCAN. The HSE06 value comes from the same code and supercells as its levels, with no dispersion forces. The rev-vdW-DF2 value comes from single points in VASP on r²SCAN's structures and spins, at each charge within 0.5 eV of the lowest in r²SCAN. HSE06's and rev-vdW-DF2's formation energies haven't been checked against measurements."], "members": [{"member": "Sb2Te3 (R-3m)", "r²SCAN+rVV10": 1.32, "HSE06": 1.3, "rev-vdW-DF2": 1.21}, {"member": "Te (P3_121)", "note": "It has no larger supercell."}, {"member": "BiSbTe3 (P2/m)", "r²SCAN+rVV10": 1.99, "HSE06": 1.96, "rev-vdW-DF2": 1.71}, {"member": "GeTe (R3m)", "r²SCAN+rVV10": 1.09, "HSE06": 1.12, "rev-vdW-DF2": 0.95}, {"member": "As2Te3 (C2/m)", "r²SCAN+rVV10": 1.29, "HSE06": 1.26, "rev-vdW-DF2": 1.25}, {"member": "Bi3SbTe6 (R-3m)", "r²SCAN+rVV10": 2.27, "HSE06": 2.24, "rev-vdW-DF2": 1.96}, {"member": "Bi2Te3 (R-3m)", "r²SCAN+rVV10": 2.46, "HSE06": 2.43, "rev-vdW-DF2": 2.14}, {"member": "MoTe2 (P6_3/mmc)", "r²SCAN+rVV10": 1.64, "HSE06": 1.52, "rev-vdW-DF2": 1.52}, {"member": "CdTe (F-43m)", "r²SCAN+rVV10": 3.54, "HSE06": 3.73, "rev-vdW-DF2": 3.06}, {"member": "ZnTe (F-43m)", "r²SCAN+rVV10": 2.86, "HSE06": 3.09, "rev-vdW-DF2": 2.35}, {"member": "Mg3CdTe4 (P-43m)", "note": "The charge in mid-gap is 0 in r²SCAN+rVV10, 0 in HSE06, −1 in rev-vdW-DF2.", "r²SCAN+rVV10": 4.3, "HSE06": 4.39, "rev-vdW-DF2": 3.89}, {"member": "TeO2 (P4_12_12)", "r²SCAN": -4.07, "HSE06": -4.2, "rev-vdW-DF2": -3.63}]}]}